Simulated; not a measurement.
{"formula": "SrZn11", "space_group": "I4_1/amd", "property": "surface energy and work function", "of": {"face": "(2 1 0)", "termination": "half a plane of Zn, with Zn at 0.19 Å and 3 Zn at 0.99 Å beneath it as cut"}, "method": {"name": "r²SCAN on a slab", "program": "dft", "known_error": "In our r²SCAN tests, work functions were 0.2 eV too low on average and up to 0.7 (37 faces of 16 crystals), and five elements' mean surface energies within 21% of measurement; compounds' are untested."}, "notes": ["The surface stress is rough: in our test on one face of a metal, it went from 0.8 to 1.9 N/m with the mesh and the thickness.", "The cut leaves half of one plane on each side, and a face that ends in a whole plane can have very different values.", "The cut breaks 38.5 Zn–Zn (2.57 to 2.91 Å) and 18.6 Sr–Zn (3.29 to 3.68 Å) bonds per nm², for the two new faces together.", "The slab is bare and stoichiometric. A learned potential (PET-OMat) chose its cut and starting positions, from which r²SCAN relaxed it. A reconstruction may have been missed, and no other thickness was tried."], "caution": "Some of these results are doubtful; see the notes after them.", "structure": {"origin_choice": 2, "cell": {"a": 10.594, "c": 6.801}, "sites": [["Sr", "4a", 0, 0.75, 0.125], ["Zn", "4b", 0, 0.25, 0.375], ["Zn", "8d", 0, 0, 0.5], ["Zn", "32i", 0.1231, 0.0431, 0.1817]], "relaxed_in": "r²SCAN", "starting_structure": "a measured one from the Crystallography Open Database", "slab": {"atoms": 120, "thickness_A": 11.8, "surface_cell": {"a": 6.8, "b": 23.69, "gamma": 90.0}}}, "values": {"surface_energy_J_per_m2": 1.03, "work_function_eV": 3.84, "tensile_surface_stress_averaged_over_directions_N_per_m": 0.9, "outer_atoms_move_out_from_slab_middle_A": {"Zn": -0.23}}, "ground_state": {"method": "r²SCAN", "program": "dft", "energy_above_hull_meV_per_atom": 16, "magnetic_order": "none"}, "notes_on_the_results": {"notes": ["Relaxing forms new Zn–Zn bonds of 2.74 Å in place of severed ones.", "It moves Zn atoms by up to 1.1 Å, so the values are of a face that has rearranged, and may no longer end as it was cut.", "Another cut of this face gives 1.04 J/m², as the mean of its two sides."]}, "run_times": {"this_property": ["The learned potential PET-OMat, first guess at the structure, which DFT may not use (24 atoms): 10 s on 4 vCPUs (Intel Xeon).", "The learned potential PET-OMat, screening and relaxations of candidate slabs, 4 runs: from 1.9 min (at most 112 atoms, 1 face) to 4.5 min (at most 112 atoms, 9 faces) on 16 vCPUs (AMD EPYC), summing to 12 min.", "r²SCAN relaxation in a fixed cell, 7 runs (cell with vacuum): from 63 s (48 atoms, 30 k-points, 4 steps) to 9.4 min (120 atoms, 12 k-points, 7 steps) on 16 vCPUs (AMD EPYC), summing to 25 min.", "r²SCAN single point, 12 runs: from 58 s (24 atoms, 588 k-points) to 5.9 min (120 atoms, 24 k-points, cell with vacuum) on 16 vCPUs (AMD EPYC), summing to 34 min.", "Together these used 19 vCPU-hours.", "These runs were for 7 cuts of its faces together."]}}